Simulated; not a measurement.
{"formula": "WFe5Al2", "space_group": "I4/mmm", "property": "magnetic ground state among collinear orders", "method": {"name": "r²SCAN", "program": "dft", "known_error": "On metals of V to Ni other than oxides and halides in our tests, it told rightly whether a magnet has a net moment or is an antiferromagnet in 82 of 96, made strong magnets' net moments 14% too large on average, and gave moments to 13 of 22 that have no magnetic order. Its competing phases and elements may have used any of our builds. Put on one zero, their energies agreed within 0.13 meV per atom in nine of ten, but about one magnetic run in fifty ended in another state."}, "notes": ["The moments are spins alone, and a site's is that within a sphere whose radius is about 0.4 of its atom's shortest bond.", "A label such as Fe1 counts that element's sites, in the structure's order.", "The values with spin–orbit coupling rest on a further run, with no atom moved and the spins started along c. All the others leave it out.", "r²SCAN puts the magnetic metals Cr, Fe and Co too low in energy beside many of their compounds, so one that has been made can seem unstable, most of all where that element is among its competing phases.", "Plain r²SCAN's moments in the antiferromagnetic metals that we tested were about right where the measured ones are large, but 1 to 2 μB too high where those are about 2 μB or less. Plain r²SCAN also gives moments, small or large, to many metals that have no magnetic order."], "caution": "Some of these results are doubtful; see the notes after them.", "structure": {"cell": {"a": 4.206, "c": 11.44}, "sites": [["W", "2a", 0, 0, 0], ["Fe", "2b", 0, 0, 0.5], ["Fe", "8g", 0, 0.5, 0.1238], ["Al", "4e", 0, 0, 0.2513]], "relaxed_in": "r²SCAN", "starting_structure": "a calculated one from the Alexandria database"}, "values": {"magnetic_order": "antiferromagnetic", "kind_of_order_is_decided_in_this_method": false, "net_moment_μB_per_formula_unit": 0.0, "site_moments_μB": {"Fe1": [2.86, -2.86], "Fe2": [2.41, -2.41, 2.22, -2.22], "Al": [0.04, -0.04]}, "with_spin_orbit": {"sizes_of_spin_moments_μB": {"Fe": {"from": 2.21, "to": 2.86}}}, "without_it_on_the_same_k_points": {"sizes_of_spin_moments_μB": {"Fe": {"from": 2.22, "to": 2.86}}}, "list_of_orders": [{"order": "parallel spins", "energy_meV_per_magnetic_atom": 0}, {"order": "the ground state's order (spins opposed in 1/4 of the Fe1–Fe2 pairs at 2.55 Å, half of the Fe2–Fe2 pairs at 2.70 Å and none at 2.77 Å)", "energy_meV_per_magnetic_atom": 21}, {"order": "spins opposed in none of the Fe1–Fe2 pairs at 2.55 Å, none of the Fe2–Fe2 pairs at 2.70 Å and all at 2.77 Å", "energy_meV_per_magnetic_atom": 49}, {"order": "spins opposed in all of the Fe1–Fe2 pairs at 2.55 Å, none of the Fe2–Fe2 pairs at 2.70 Å and none at 2.77 Å", "energy_meV_per_magnetic_atom": 359}]}, "ground_state": {"method": "r²SCAN", "program": "dft", "energy_above_hull_meV_per_atom": 148}, "notes_on_the_results": {"notes": ["By their coarse meshes of k-points, the list's energies can be several meV off.", "The magnetic order is undecided, since the lowest states are too close to rank with confidence. One of them has a net moment of 11.5 μB per formula unit, and the values are for another. Spins are opposed in 1/4 of the Fe1–Fe2 pairs at 2.54 Å and in half of the Fe2–Fe2 pairs at 2.83 Å. The spins form (101) layers 1.0 to 1.5 Å apart, three up and three down.", "This is the lowest state found from 26 collinear starts. The list's distances and energies, per Fe, are from rougher runs with fewer k-points, on one structure from earlier in the search, far from the final one. With the two compared states relaxed and with the full k-points, this state lies 3.0 meV per Fe below parallel spins. The list leaves out further states, from +133 up.", "In its magnetic order, a distortion strains the crystal by up to 0.9% and shifts atoms by up to 0.03 Å, which is averaged out in the structure that is given."]}}